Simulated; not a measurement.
{"formula": "La5MnOs3O16", "space_group": "P-1", "property": "electric field gradients and quadrupole couplings", "method": {"name": "r²SCAN+U (U = 1.7 eV on Mn)", "program": "dft", "known_error": "These runs use the DFT code's usual PAW data, as the ground state did."}, "notes": ["The gradients are for atoms at rest. Vzz is the tensor's principal value of largest size. A coupling is the size of eQVzz/h, for the isotope's tabulated quadrupole moment Q (Stone, IAEA, INDC(NDS)-0833, 2021). A site's number counts its element's sites in the structure's order.", "Spin–orbit coupling is left out, which can move the gradients at and beside Os. In our tests it moved some heavy elements' by next to nothing, and Bi's in Bi₂Se₃ by over half.", "The gradients are those of the magnetic state, whose order, uneven filling of the orbitals or slight distortion can give a site a gradient or an asymmetry that the structure's symmetry forbids. Where it makes a site's atoms differ, the largest is given. An NQR line leaves out the hyperfine field of that order, which would split it.", "The gradient at Os depends on how its open d shell is filled, which spin–orbit coupling, left out here, can change. In our tests on four salts of Fe with nearly degenerate d orbitals, the splittings were mostly 1.6 to 3 times too large.", "The remaining notes are on the crystal's structure and ground state.", "With spin–orbit coupling a gap in r²SCAN+U is usually too narrow, so it needn't be nearer the real one than the gap without.", "The magnetic orders were compared without spin–orbit coupling, which is strong on Os, and can change which is lowest.", "r²SCAN+U can choose the wrong magnetic order, or give one to a crystal that really has none."], "caution": "Some of these results are doubtful; see the notes after them.", "values": {"sites": {"La1": {"Vzz_1e21_V_per_m2": 14.8, "asymmetry": 0.22, "isotope": "139La", "quadrupole_coupling_size_MHz": 73.8, "highest_NQR_line_MHz": 15.7}, "La2": {"Vzz_1e21_V_per_m2": -17.1, "asymmetry": 0.31, "isotope": "139La", "quadrupole_coupling_size_MHz": 85.1, "highest_NQR_line_MHz": 18.1}, "La3": {"Vzz_1e21_V_per_m2": -11.3, "asymmetry": 0.97, "isotope": "139La", "quadrupole_coupling_size_MHz": 56.1, "highest_NQR_line_MHz": 10.8}, "Mn": {"Vzz_1e21_V_per_m2": -1.25, "asymmetry": 0.77, "isotope": "55Mn", "quadrupole_coupling_size_MHz": 10.0, "highest_NQR_line_MHz": 2.75}, "Os1": {"Vzz_1e21_V_per_m2": -15.4, "asymmetry": 0.18, "Vzz_axis": "towards a neighbouring O", "isotope": "189Os", "quadrupole_coupling_size_MHz": 321, "highest_NQR_line_MHz": 161}, "Os2": {"Vzz_1e21_V_per_m2": -21.6, "asymmetry": 0.51, "Vzz_axis": "towards a neighbouring O", "isotope": "189Os", "quadrupole_coupling_size_MHz": 450, "highest_NQR_line_MHz": 235}, "O1": {"Vzz_1e21_V_per_m2": 4.71, "asymmetry": 0.27, "isotope": "17O", "quadrupole_coupling_size_MHz": 2.91, "highest_NQR_line_MHz": 0.862}, "O2": {"Vzz_1e21_V_per_m2": 6.36, "asymmetry": 0.26, "isotope": "17O", "quadrupole_coupling_size_MHz": 3.94, "highest_NQR_line_MHz": 1.17}, "O3": {"Vzz_1e21_V_per_m2": 4.79, "asymmetry": 0.13, "isotope": "17O", "quadrupole_coupling_size_MHz": 2.97, "highest_NQR_line_MHz": 0.887}, "O4": {"Vzz_1e21_V_per_m2": 6.67, "asymmetry": 0.38, "isotope": "17O", "quadrupole_coupling_size_MHz": 4.13, "highest_NQR_line_MHz": 1.21}, "O5": {"Vzz_1e21_V_per_m2": 6.04, "asymmetry": 0.04, "isotope": "17O", "quadrupole_coupling_size_MHz": 3.74, "highest_NQR_line_MHz": 1.12}, "O6": {"Vzz_1e21_V_per_m2": 4.8, "asymmetry": 0.16, "isotope": "17O", "quadrupole_coupling_size_MHz": 2.97, "highest_NQR_line_MHz": 0.887}, "O7": {"Vzz_1e21_V_per_m2": -9.61, "asymmetry": 0.23, "isotope": "17O", "quadrupole_coupling_size_MHz": 5.95, "highest_NQR_line_MHz": 1.76}, "O8": {"Vzz_1e21_V_per_m2": 8.18, "asymmetry": 0.16, "isotope": "17O", "quadrupole_coupling_size_MHz": 5.06, "highest_NQR_line_MHz": 1.51}}}, "structure": {"cell": {"a": 5.665, "b": 5.672, "c": 10.17, "alpha": 93.97, "beta": 93.65, "gamma": 90.82}, "sites": [["La", "1a", 0, 0, 0], ["La", "2i", 0.0312, 0.5043, 0.7078], ["La", "2i", 0.4911, 0.972, 0.296], ["Mn", "1h", 0.5, 0.5, 0.5], ["Os", "1b", 0, 0, 0.5], ["Os", "2i", 0.4476, 0.4462, 0.1074], ["O", "2i", 0.0771, 0.0763, 0.6877], ["O", "2i", 0.1782, 0.2912, 0.4665], ["O", "2i", 0.2137, 0.6897, 0.1309], ["O", "2i", 0.2303, 0.2234, 0.1751], ["O", "2i", 0.2962, 0.8179, 0.4953], ["O", "2i", 0.3014, 0.779, 0.8688], ["O", "2i", 0.3165, 0.3087, 0.9317], ["O", "2i", 0.4607, 0.4604, 0.7032]], "relaxed_in": "r²SCAN+U (U = 1.7 eV on Mn)", "starting_structure": "a calculated one from the Materials Project"}, "ground_state": {"method": "r²SCAN+U", "program": "dft", "energy_above_hull_meV_per_atom": 0, "magnetic_order": "antiferromagnetic"}, "notes_on_the_results": {"notes": ["By Löwdin's projections in the DFT code, Os1's d orbitals hold 5.76 electrons, and dxy + dx²−y² − (dxz + dyz)/2 − dz² is −0.01, with z along the axis of Vzz; Os2's d orbitals hold 5.81 electrons, and dxy + dx²−y² − (dxz + dyz)/2 − dz² is −0.08, with z along the axis of Vzz. These counts move charge from anions to cations, so they compare only between sites with like neighbours, and to about 0.03 electron. A positive imbalance makes Vzz more positive, but uneven p orbitals, which aren't counted, often outweigh it.", "We haven't compared a gradient at Os1 and Os2 with measurement, so the known error doesn't cover it.", "Where the asymmetry is near 1, Vzz's sign and axis say little.", "The remaining notes are on the crystal's structure and ground state.", "The ground state's band edges weren't searched for again with spin–orbit coupling, so its gap with that may be too wide.", "The crystal has moments on Os, which has no U, and in our tests on such compounds the gap in r²SCAN+U was typically a third of HSE06's."]}, "run_times": {"this_property": ["r²SCAN+U single point with electric field gradients (50 atoms, 64 k-points, spin-polarised): 4.5 min on 16 vCPUs (Intel Xeon).", "r²SCAN+U single point (50 atoms, 64 k-points, spin-polarised): 4.2 min on 16 vCPUs (AMD EPYC).", "Together these used 2.3 vCPU-hours."]}}